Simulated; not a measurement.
{"formula": "BaSrAuSb", "space_group": "F-43m", "property": "Bader charges", "method": {"name": "r²SCAN+rVV10, with Bader's analysis of the density", "program": "our DFT code", "known_error": "In our tests on over 100 crystals, our DFT code's and VASP's mean charges of an element differed by 0.01 e in the median, and by about 0.3 e at most, in perchlorates, where our DFT code's match a calculation with all the electrons."}, "notes": ["A Bader charge is not an oxidation state: in a salt it's usually smaller, and in an alloy it also counts how the atoms share the space.", "Our own script averages the atoms' charges, and gives any maximum of the density on a bond between two like atoms of a non-metal or metalloid to those atoms.", "The values leave out spin–orbit coupling.", "The remaining notes are on the crystal's structure and ground state.", "Without spin–orbit coupling, a narrow gap in r²SCAN+rVV10 of a compound of Sb, Te, Hg or Tl can be too wide as well as too narrow."], "values": {"mean_charges_e": {"Ba": 1.26, "Sr": 1.42, "Au": -1.06, "Sb": -1.62}, "mean_basin_volumes_Å3": {"Ba": 27.1, "Sr": 20.8, "Au": 36.4, "Sb": 45.1}}, "structure": {"cell": {"a": 8.028}, "sites": [["Ba", "4a", 0, 0, 0], ["Sr", "4b", 0.5, 0.5, 0.5], ["Au", "4c", 0.25, 0.25, 0.25], ["Sb", "4d", 0.75, 0.75, 0.75]], "relaxed_in": "r²SCAN+rVV10", "starting_structure": "a calculated one from the Alexandria database"}, "ground_state": {"method": "r²SCAN+rVV10", "program": "our DFT code", "energy_above_hull_meV_per_atom": 29, "magnetic_order": "none"}, "run_times": {"this_property": ["Our DFT code, r²SCAN+rVV10 single point with Bader charges (4 atoms, 7×7×7 k-mesh): 8 s on 4 vCPUs (AMD EPYC)."]}}